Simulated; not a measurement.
{"formula": "Y6As2TeS3", "space_group": "C2/m", "property": "relaxed structure and formation energy", "method": {"name": "r²SCAN", "program": "dft", "known_error": "On compounds other than oxides and halides in our tests, it missed measured formation enthalpies by 0.06 eV per atom and volumes by 1.6% on average. Its competing phases and elements may have used any of our builds. Put on one zero, their energies agreed within 0.13 meV per atom in nine of ten, but about one magnetic run in fifty ended in another state."}, "notes": ["A learned potential took the relaxation's first steps, and DFT finished it. No distortion of lower symmetry was looked for, except any that an order of spins or orbitals brings, so the crystal may be unstable against one.", "The values with spin–orbit coupling rest on a further run, with no atom moved. All the others leave it out.", "The hull is built from a list of measured and predicted phases of these elements, in the same method. Most of those were relaxed by a learned potential and then loosely by DFT, which in a few left the potential's cell as it was.", "In our tests the cohesive energies of 22 transition metals missed by 0.4 eV per atom on average, and a compound carries its elements' errors in proportion.", "The states at the Fermi level are averaged over about 0.1 eV.", "A label such as Y1 counts that element's sites, in the structure's order.", "The formation energy is relative to hcp Y (ferromagnetic in r²SCAN, unlike the real metal; the moments lower that metal by about 40 meV per Y atom), black As (not its usual form), trigonal Te and orthorhombic S₈.", "Our list of phases has no other structure of this formula, so none was compared."], "values": {"formation_energy_eV_per_atom": -1.997, "energy_above_hull_meV_per_atom": 40, "cohesive_energy_eV_per_atom": 5.46, "band_gap_eV": 0.0, "states_at_fermi_level_per_eV_per_atom": 0.32, "unenhanced_sommerfeld_coefficient_mJ_per_K2_per_mol_of_atoms": 0.75, "density_g_per_cm3": 5.31, "volume_Å3_per_atom": 23.62, "magnetic_order": "none", "formation_energy_with_spin_orbit_eV_per_atom": -1.996, "band_gap_with_spin_orbit_eV": 0.0, "states_at_fermi_level_with_spin_orbit_per_eV_per_atom": 0.32, "dimensions_of_bonding": 3, "is_polar": false, "nearest_neighbours_Å": {"Y–S": 2.71, "Y–As": 2.86, "Y–Te": 3.04}, "neighbours": {"Y1": "3 As (1 at 2.86 and 2 at 2.87 Å) and 3 S (1 at 2.87 and 2 at 2.88 Å) [YAs₃S₃ octahedron]", "Y2": "3 S (1 at 2.75 and 2 at 2.88 Å), 2 As at 2.86 Å and 1 Te at 3.04 Å [YS₃As₂Te octahedron, angles 85 to 94°]", "Y3": "3 S (2 at 2.71 and 1 at 2.84 Å), 1 As at 2.87 Å, 2 Te at 3.04 Å and 1 Y at 3.61 Å [YS₃AsTe₂ octahedron, angles 84 to 97°]", "As": "6 Y (3 at 2.86 and 3 at 2.87 Å)", "Te": "6 Y at 3.04 Å", "S1": "6 Y (4 at 2.71 and 2 at 2.87 Å)", "S2": "6 Y (1 at 2.75, 1 at 2.84 and 4 at 2.88 Å)"}, "lowest_mixture_of_other_formulas": [{"formula": "Y4AsS3", "space_group": "I4/mmm", "share_of_atoms": 0.667, "formation_energy_eV_per_atom": -2.172, "structure_is_by_analogy": true}, {"formula": "Y2AsTe", "space_group": "P6_3/mmc", "share_of_atoms": 0.333, "formation_energy_eV_per_atom": -1.769, "structure_is_by_analogy": true}], "energy_above_that_mixture_meV_per_atom": 40}, "structure": {"cell": {"a": 17.65, "b": 4.052, "c": 8.132, "beta": 102.84}, "sites": [["Y", "4i", 0.167, 0, 0.5836], ["Y", "4i", 0.1766, 0, 0.0901], ["Y", "4i", 0.4994, 0, 0.7214], ["As", "4i", 0.3334, 0, 0.6672], ["Te", "2a", 0, 0, 0], ["S", "2c", 0, 0, 0.5], ["S", "4i", 0.3365, 0, 0.1669]], "relaxed_in": "r²SCAN", "before_relaxation": {"source": "a calculated one from the Alexandria database", "space_group": "C2/m", "cell": {"a": 17.713, "b": 4.054, "c": 8.165, "beta": 103.03}, "sites": [["Y", "4i", 0.1664, 0, 0.5835], ["Y", "4i", 0.1771, 0, 0.0898], ["Y", "4i", 0.4997, 0, 0.7204], ["As", "4i", 0.3334, 0, 0.6678], ["Te", "2a", 0, 0, 0], ["S", "2c", 0, 0, 0.5], ["S", "4i", 0.3368, 0, 0.1671]]}}, "notes_on_the_results": {"notes": ["Through its 3 As and 3 S, Y1 shares edges with 12 Y, and corners with 6 Y (Y–As/S–Y 174 to 180°). Through its 2 As, 1 Te and 3 S, Y2 shares edges with 12 Y, and corners with 6 Y (Y–S/As/Te–Y 174 to 180°). Through its 1 As, 2 Te and 3 S, Y3 shares edges with 12 Y, and corners with 6 Y (Y–S/As/Te–Y 175 to 180°).", "No lower state came from starting with parallel spins."]}, "run_times": {"relaxation_and_ground_state": ["The learned potential PET-MAD, first guess at the structure, which DFT may not use (12 atoms): 12 s on 4 vCPUs (AMD EPYC).", "r²SCAN single point, 2 runs (12 atoms): 17 s (36 k-points, spin-polarised) and 18 s (135 k-points, light settings) on 4 vCPUs (AMD EPYC).", "r²SCAN single point, 3 runs (12 atoms): from 9 s (135 k-points, spin-polarised, light settings) to 12 s (288 k-points) on 16 vCPUs (AMD EPYC), summing to 30 s.", "r²SCAN relaxation (12 atoms, 162 k-points, 5 steps): 15 s on 16 vCPUs (AMD EPYC).", "r²SCAN single point with band energies (12 atoms, 160 k-points, bands at 225 k-points): 17 s on 16 vCPUs (AMD EPYC).", "r²SCAN single point with density of states (12 atoms, 80 k-points, 640-point k-mesh for the density of states): 20 s on 16 vCPUs (AMD EPYC).", "r²SCAN+SOC single point with density of states (12 atoms, 80 k-points, 640-point k-mesh for the density of states): 49 s on 16 vCPUs (AMD EPYC).", "Together these used 38 vCPU-minutes."]}}